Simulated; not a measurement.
{"formula": "Sb4Te3Se3", "space_group": "Cm", "property": "effective masses", "method": {"name": "r²SCAN+rVV10 without spin–orbit coupling or phonons, as the bare bands' conductivity masses, averaged over each edge's carriers at 300 K", "program": "The DFT code and BoltzTraP2 26.3.1", "known_error": "In our tests on two lead chalcogenides, of whose gaps spin–orbit coupling takes much, masses without it were about four times the measured ones or more."}, "notes": ["The layers lie in the bc plane.", "A carrier's mass is the harmonic mean over directions.", "The distance to the next band is the least at one k-point, among the states within 0.1 eV of the edge.", "The remaining notes are on the crystal's structure and ground state.", "Without spin–orbit coupling, a narrow gap in r²SCAN+rVV10 of a compound of Sb, Te, Hg or Tl can be too wide as well as too narrow.", "With spin–orbit coupling a gap in r²SCAN+rVV10 is usually too narrow, so it needn't be nearer the real one than the gap without."], "caution": "Some of these results are doubtful; see the notes after them.", "values": {"electron_mass_mₑ": 0.25, "electron_masses_by_direction_mₑ": {"along b": 0.22, "at 13° from c": 0.24, "at 13° from the normal to the bc plane": 0.28}, "electron_mass_within_layers_mₑ": 0.23, "electron_density_of_states_mass_mₑ": 0.3, "effective_density_of_conduction_states_at_300_K_per_cm3": 4.1e+18, "conduction_bottom_at": "Γ", "distance_to_the_next_conduction_band_eV": 0.39, "hole_mass_mₑ": 0.2, "hole_masses_by_direction_mₑ": {"at 22° from the normal to the bc plane": 0.17, "along b": 0.19, "at 22° from c": 0.26}, "hole_mass_within_layers_mₑ": 0.21, "hole_density_of_states_mass_mₑ": 0.23, "effective_density_of_valence_states_at_300_K_per_cm3": 2.9e+18, "valence_top_at": "Γ", "distance_to_the_next_valence_band_eV": 0.76}, "structure": {"cell": {"a": 20.249, "b": 4.159, "c": 7.199, "beta": 96.97}, "sites": [["Sb", "2a", 0, 0, 0], ["Sb", "2a", 0.18, 0, 0.3885], ["Sb", "2a", 0.4971, 0, 0.4998], ["Sb", "2a", 0.6774, 0, 0.8991], ["Te", "2a", 0.4119, 0, 0.807], ["Te", "2a", 0.7654, 0, 0.5897], ["Te", "2a", 0.9111, 0, 0.3008], ["Se", "2a", 0.0897, 0, 0.6987], ["Se", "2a", 0.253, 0, 0.088], ["Se", "2a", 0.5885, 0, 0.1969]], "relaxed_in": "r²SCAN+rVV10", "starting_structure": "a calculated one from the Materials Project"}, "ground_state": {"method": "r²SCAN+rVV10", "program": "dft", "energy_above_hull_meV_per_atom": 3, "magnetic_order": "none"}, "notes_on_the_results": {"notes": ["Spin–orbit coupling, which is left out, takes much of HSE06's gap, so the real masses may be far from these, and even several times lighter.", "With spin–orbit coupling HSE06 leaves little or no gap, so the real crystal may be a semimetal without these band edges."]}, "run_times": {"this_property": ["r²SCAN+rVV10 single point with band energies, 6 runs (10 atoms, 100 k-points): from 10 s (bands at 58 k-points) to 27 s (bands at 261 k-points) on 16 vCPUs (AMD EPYC), summing to 2.0 min.", "BoltzTraP2, band interpolation and Boltzmann transport (10 atoms, 4 bands, 543 irreducible k-points): 27 s on 4 vCPUs (Intel Xeon).", "Together these used 34 vCPU-minutes."]}}